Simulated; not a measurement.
{"material": "amorphous SiO₂/largely crystalline HfO₂ with an oxide layer of 75% Pa and 25% V", "family": "dipole layers between amorphous silica and largely crystalline hafnia", "design": {"dopant": "V", "codopant": "Pa", "share": 75}, "added_cations_1e14_per_cm2": {"Pa": 5.44, "V": 1.81}, "method": "Learned potentials made this structure. NEP89 quenched the two films, and PET-MAD relaxed them, and then, with every mass set to 25 u, melted the middle of the stack at 5000 K, held it at 3200 K for 4.5 ps, cooled it to 1400 K in 9 ps and then to 100 K, and relaxed it. r²SCAN at 500 eV (PAW, Γ point, dipole correction) then relaxed it for up to 12 steps, towards 0.12 eV/Å. Atoms tagged 0 stayed where the potentials put them, and those tagged 2 moved as one body. The undoped stacks' and crystalline oxides' values were calculated beforehand in the DFT code, with the same PAW files. A threshold shift is the vacuum step of a blank, which is the same stack with a layer of HfO₂, less this stack's.", "check_against_measurements": "This method missed its check: for six elements, differences between mean shifts were 0.32 V off, where 0.25 was allowed and predicting no change gives 0.44. That supports a large change's direction, and not its size. The other quantities are unchecked. No measured shift was compared for Pa. No measured shift was compared for V.", "limits": "There is no silicon channel, gate metal or fixed charge, and the layer was put at the interface by hand. The potentials have no explicit long-range electrostatics. PET-MAD's energies favour large dipoles more than r²SCAN's do, so it probably exaggerates differences between layers. The slab's free faces can set its gap. The melt's height is fixed by an assumed volume for each oxide, which the added thickness mostly repeats.", "note": "This is one small glass. Its step scatters from glass to glass by 0.6 to 1.2 V, depending on the layer, so only the mean of many is a prediction. A state's shares are as the DFT code divides it among the atoms, and another division would give other shares.", "zero_of_the_shifts": "The blank only adds HfO₂ to HfO₂, which should shift nothing, yet its vacuum step lies 0.26 ± 0.05 V from that of the stack with no layer, for an unknown cause. So the zero of these shifts is unsure by about that much, and those from the blank were mostly more negative than the measured ones.", "threshold_shift_of_all_cells_V": {"mean": -0.267, "standard_error": 0.06, "cells": 127, "mean_from_the_stack_with_no_layer": -0.001}, "r2SCAN": {"vacuum_step_hafnia_less_silica_eV": -0.507, "slab_gap_eV": 2.07, "highest_filled_state_shares": {"O": 0.95, "Si": 0.0, "Hf": 0.04, "Pa": 0.0, "V": 0.0}, "lowest_empty_state_shares": {"O": 0.1, "Si": 0.0, "Hf": 0.0, "Pa": 0.86, "V": 0.03}, "threshold_shift_V": -1.133, "largest_force_left_eV_per_angstrom": 0.086, "dopants": {"Pa": {"effective_coordination_number": 5.25, "oxygen_bond_angstrom": 2.186, "share_of_its_oxygens_on_Si": 0.3, "share_of_its_oxygens_on_Hf": 0.63}, "V": {"effective_coordination_number": 3.82, "oxygen_bond_angstrom": 1.711, "share_of_its_oxygens_on_Si": 0.25, "share_of_its_oxygens_on_Hf": 0.5}}, "Si_O_Si_bridges": 42, "oxygens_on_one_Si": 12, "O_O_bonds": 0}, "HSE06_on_that_structure": {"vacuum_step_hafnia_less_silica_eV": -0.515, "slab_gap_eV": 3.346}, "structure_from_the_learned_potentials": {"cell_angstrom": [10.5, 10.5, 30.0], "elements": "O O Si O Si O Si O O O O Si O Si O O Si O O O O O O Si O O O O Si O O O Si Si Si O O Si O O Si O Si O O Si Si O O Si O Si Si O Si Si O O O O O O O O O O O Si O O Si Si O O Hf Hf O O O Hf Hf O O O O Hf Hf O Hf O Hf Hf O O O O O O O Hf Hf O O O O O O O O O Hf Hf O O O Hf Hf O O Hf O Hf O O O O Hf O Hf Hf O Hf Hf O O O O O Hf O Hf O O O O Pa O O O O O V O O O Pa O Pa O O O O O O V Pa Pa O O O Pa O", "tags": "0000110011101101010100000011000010000101101100111010111101000110010010101112212211121221222121112122111121111221121212222122211122211222121212211111111111111111111111111111", "positions_angstrom": [[2.664, 7.051, 7.578], [5.564, 3.476, 8.05], [6.219, 0.589, 7.08], [2.446, 10.055, 8.99], [10.474, 4.63, 15.491], [7.527, 9.95, 10.294], [6.163, 3.412, 6.549], [1.375, 8.033, 5.546], [2.484, 2.728, 17.84], [6.743, 6.564, 10.135], [0.53, 5.517, 11.258], [8.824, 4.387, 7.367], [0.5, 5.29, 14.093], [5.33, 2.522, 11.473], [7.292, 1.156, 8.192], [9.302, 6.999, 9.904], [5.41, 6.345, 6.056], [4.141, 6.999, 9.988], [6.736, 7.254, 5.747], [0.114, 0.034, 10.208], [0.376, 8.959, 7.797], [8.032, 5.595, 8.047], [9.531, 3.603, 8.608], [0.558, 3.048, 8.63], [3.46, 4.846, 8.628], [6.916, 9.828, 6.345], [4.284, 1.978, 12.582], [5.934, 1.457, 10.405], [0.179, 8.973, 6.199], [4.008, 6.889, 5.362], [3.392, 2.081, 8.65], [5.607, 4.732, 5.732], [10.157, 1.509, 10.806], [7.649, 8.38, 6.537], [3.836, 6.4, 8.506], [9.908, 4.815, 6.227], [5.872, 1.86, 6.083], [10.234, 5.62, 12.726], [5.21, 6.528, 7.654], [1.083, 8.138, 10.221], [4.361, 1.48, 14.126], [7.77, 8.082, 8.148], [5.444, 7.03, 10.982], [10.139, 7.278, 12.463], [9.162, 8.438, 5.9], [3.307, 0.58, 8.028], [7.936, 6.804, 9.094], [7.027, 4.026, 14.84], [5.558, 3.903, 17.842], [0.934, 4.253, 6.121], [1.322, 7.131, 17.266], [4.21, 3.451, 8.914], [7.351, 0.982, 9.786], [6.61, 0.21, 12.747], [0.953, 9.47, 9.267], [6.971, 9.51, 11.75], [0.987, 2.714, 5.5], [4.554, 3.557, 10.504], [1.383, 4.032, 7.651], [1.86, 5.415, 5.488], [4.829, 0.07, 7.776], [0.727, 2.614, 10.192], [8.631, 1.803, 10.297], [2.594, 0.757, 6.573], [7.766, 3.491, 6.568], [6.073, 8.078, 14.885], [0.278, 0.039, 5.692], [2.464, 6.873, 5.958], [5.692, 8.542, 11.518], [0.528, 1.597, 7.881], [0.073, 7.068, 10.868], [1.073, 1.298, 6.351], [5.093, 6.764, 20.925], [0.432, 9.562, 13.793], [1.032, 3.599, 19.128], [2.586, 8.676, 24.218], [1.116, 8.678, 22.824], [5.578, 8.877, 18.97], [9.087, 8.687, 22.617], [2.588, 1.674, 24.217], [4.31, 8.559, 20.487], [10.258, 5.27, 19.012], [8.159, 8.764, 12.581], [1.441, 10.427, 24.638], [8.468, 10.403, 14.792], [2.587, 5.172, 24.215], [0.004, 3.425, 23.102], [10.034, 3.414, 20.849], [7.841, 5.177, 24.202], [3.885, 6.924, 24.587], [5.25, 6.926, 23.112], [8.951, 5.481, 20.532], [3.884, 10.425, 24.592], [4.756, 0.002, 20.994], [2.132, 7.348, 14.735], [7.846, 7.925, 17.545], [9.087, 1.676, 22.62], [10.119, 8.125, 18.898], [1.119, 5.174, 22.819], [5.248, 10.426, 23.114], [8.954, 8.859, 20.439], [7.952, 7.164, 20.634], [7.613, 10.375, 20.707], [0.012, 6.867, 21.048], [3.833, 8.68, 22.631], [5.007, 3.506, 20.837], [4.747, 6.387, 18.172], [7.517, 2.231, 19.495], [6.196, 9.994, 16.748], [6.363, 8.677, 22.818], [5.251, 3.425, 23.111], [9.201, 1.528, 20.364], [3.822, 8.049, 16.515], [6.365, 1.674, 22.825], [9.619, 3.279, 15.079], [0.006, 6.926, 23.1], [5.9, 7.913, 17.163], [9.138, 6.929, 24.57], [6.694, 10.424, 24.636], [7.84, 8.677, 24.203], [9.091, 5.178, 22.616], [5.401, 5.148, 19.636], [1.44, 3.426, 24.638], [9.136, 10.429, 24.58], [3.837, 1.673, 22.631], [2.884, 0.207, 16.819], [9.602, 0.782, 16.983], [6.637, 5.996, 16.372], [7.842, 1.675, 24.207], [0.002, 10.429, 23.104], [3.885, 3.421, 24.587], [1.201, 6.933, 19.392], [3.892, 1.896, 20.524], [6.365, 5.177, 22.817], [6.696, 3.429, 24.632], [1.443, 6.923, 24.633], [2.56, 8.298, 19.773], [9.135, 3.428, 24.573], [9.659, 7.59, 16.979], [3.837, 5.172, 22.631], [6.314, 10.154, 14.754], [1.119, 1.677, 22.822], [6.696, 6.928, 24.631], [10.286, 10.408, 20.98], [10.254, 2.071, 18.515], [8.255, 2.76, 13.486], [6.612, 3.165, 12.248], [3.281, 2.316, 15.025], [8.836, 4.794, 12.786], [2.107, 2.617, 20.431], [7.355, 4.972, 19.311], [2.382, 1.8, 16.461], [5.858, 1.646, 14.755], [5.373, 6.121, 12.334], [4.135, 10.354, 14.332], [6.536, 0.458, 18.815], [9.402, 5.5, 16.369], [7.399, 3.991, 17.121], [8.806, 10.437, 18.602], [7.908, 1.923, 16.827], [1.333, 4.444, 16.349], [0.05, 9.442, 16.526], [9.921, 1.756, 12.402], [0.79, 1.495, 16.009], [9.348, 9.064, 13.902], [6.195, 5.993, 14.302], [3.02, 5.915, 16.649], [4.313, 5.409, 15.088], [4.704, 1.376, 18.785], [9.165, 7.751, 14.928], [2.177, 9.099, 15.5], [2.372, 5.264, 18.962]]}, "structure_after_r2SCAN": {"cell_angstrom": [10.5, 10.5, 30.0], "elements": "O O Si O Si O Si O O O O Si O Si O O Si O O O O O O Si O O O O Si O O O Si Si Si O O Si O O Si O Si O O Si Si O O Si O Si Si O Si Si O O O O O O O O O O O Si O O Si Si O O Hf Hf O O O Hf Hf O O O O Hf Hf O Hf O Hf Hf O O O O O O O Hf Hf O O O O O O O O O Hf Hf O O O Hf Hf O O Hf O Hf O O O O Hf O Hf Hf O Hf Hf O O O O O Hf O Hf O O O O Pa O O O O O V O O O Pa O Pa O O O O O O V Pa Pa O O O Pa O", "tags": "0000110011101101010100000011000010000101101100111010111101000110010010101112212211121221222121112122111121111221121212222122211122211222121212211111111111111111111111111111", "positions_angstrom": [[2.664, 7.051, 7.578], [5.564, 3.476, 8.05], [6.219, 0.589, 7.08], [2.446, 10.055, 8.99], [10.717, 4.294, 15.284], [7.661, 9.913, 10.147], [6.163, 3.412, 6.549], [1.375, 8.033, 5.546], [2.719, 2.42, 17.624], [6.807, 6.57, 10.134], [0.675, 5.325, 11.002], [8.824, 4.387, 7.367], [0.744, 4.847, 13.831], [5.417, 2.53, 11.428], [7.292, 1.156, 8.192], [9.376, 6.944, 9.842], [5.41, 6.345, 6.056], [4.196, 7.049, 9.967], [6.736, 7.254, 5.747], [0.131, -0.052, 10.181], [0.376, 8.959, 7.797], [8.032, 5.595, 8.047], [9.531, 3.603, 8.608], [0.558, 3.048, 8.63], [3.46, 4.846, 8.628], [6.916, 9.828, 6.345], [4.409, 1.841, 12.491], [6.02, 1.447, 10.386], [0.179, 8.973, 6.199], [4.008, 6.889, 5.362], [3.392, 2.081, 8.65], [5.607, 4.732, 5.732], [10.23, 1.417, 10.776], [7.649, 8.38, 6.537], [3.836, 6.4, 8.506], [9.908, 4.815, 6.227], [5.872, 1.86, 6.083], [10.427, 5.258, 12.508], [5.21, 6.528, 7.654], [1.145, 8.045, 10.194], [4.645, 1.302, 13.994], [7.77, 8.082, 8.148], [5.51, 7.079, 10.953], [10.235, 6.924, 12.383], [9.162, 8.438, 5.9], [3.307, 0.58, 8.028], [7.982, 6.804, 9.078], [7.344, 3.784, 14.75], [5.922, 3.759, 17.625], [0.934, 4.253, 6.121], [1.648, 7.018, 16.981], [4.21, 3.451, 8.914], [7.423, 0.971, 9.763], [7.022, 0.235, 12.596], [0.987, 9.396, 9.262], [7.239, 9.465, 11.631], [0.987, 2.714, 5.5], [4.577, 3.544, 10.496], [1.383, 4.032, 7.651], [1.86, 5.415, 5.488], [4.829, 0.07, 7.776], [0.756, 2.562, 10.178], [8.689, 1.783, 10.333], [2.594, 0.757, 6.573], [7.766, 3.491, 6.568], [6.356, 7.852, 14.632], [0.278, 0.039, 5.692], [2.464, 6.873, 5.958], [5.881, 8.574, 11.506], [0.528, 1.597, 7.881], [0.169, 6.898, 10.78], [1.073, 1.298, 6.351], [5.471, 6.649, 20.624], [0.701, 9.262, 13.545], [1.288, 3.469, 18.786], [2.982, 8.547, 23.906], [1.512, 8.55, 22.512], [5.898, 8.729, 18.674], [9.482, 8.558, 22.305], [2.984, 1.545, 23.905], [4.664, 8.438, 20.211], [10.556, 5.194, 18.667], [8.444, 8.706, 12.426], [1.836, 10.298, 24.326], [8.753, 10.318, 14.651], [2.983, 5.043, 23.903], [0.4, 3.296, 22.79], [10.367, 3.294, 20.491], [8.237, 5.048, 23.89], [4.281, 6.796, 24.275], [5.646, 6.797, 22.8], [9.307, 5.366, 20.25], [4.28, 10.296, 24.28], [5.152, -0.113, 20.644], [2.347, 7.042, 14.559], [8.134, 7.651, 17.389], [9.483, 1.547, 22.308], [10.483, 8.018, 18.605], [1.515, 5.046, 22.507], [5.644, 10.297, 22.802], [9.322, 8.749, 20.139], [8.336, 7.05, 20.359], [7.967, 10.261, 20.383], [0.4, 6.715, 20.742], [4.228, 8.551, 22.319], [5.346, 3.356, 20.546], [5.052, 6.201, 17.911], [7.827, 2.119, 19.18], [6.525, 9.769, 16.491], [6.758, 8.548, 22.506], [5.647, 3.296, 22.799], [9.519, 1.398, 20.035], [4.111, 7.77, 16.206], [6.76, 1.545, 22.513], [9.812, 2.928, 15.066], [0.402, 6.798, 22.788], [6.199, 7.688, 16.914], [9.533, 6.8, 24.258], [7.09, 10.295, 24.324], [8.235, 8.549, 23.891], [9.486, 5.049, 22.304], [5.738, 5.01, 19.402], [1.836, 3.297, 24.326], [9.532, 10.3, 24.268], [4.232, 1.544, 22.319], [3.157, -0.162, 16.658], [9.826, 0.611, 16.599], [6.9, 5.796, 16.087], [8.238, 1.546, 23.895], [0.398, 10.3, 22.792], [4.28, 3.293, 24.275], [1.542, 6.824, 19.093], [4.188, 1.784, 20.231], [6.76, 5.048, 22.505], [7.091, 3.301, 24.32], [1.839, 6.795, 24.321], [2.917, 8.138, 19.517], [9.531, 3.299, 24.261], [9.915, 7.336, 16.752], [4.232, 5.043, 22.319], [6.543, 9.902, 14.552], [1.514, 1.548, 22.51], [7.092, 6.799, 24.319], [10.652, 10.3, 20.65], [10.476, 2.004, 18.132], [8.31, 2.425, 13.396], [6.645, 3.209, 12.241], [3.631, 2.114, 14.97], [9.06, 4.382, 12.604], [2.444, 2.605, 20.127], [7.687, 4.838, 19.075], [2.683, 1.452, 16.288], [6.17, 1.472, 14.539], [5.418, 6.144, 12.273], [4.457, 10.172, 14.155], [6.825, 0.307, 18.557], [9.67, 5.278, 16.084], [7.782, 3.745, 16.998], [9.123, 10.302, 18.274], [8.04, 1.666, 16.616], [1.56, 4.201, 16.186], [0.228, 9.203, 16.182], [10.032, 1.537, 12.386], [1.138, 1.143, 15.7], [9.602, 8.91, 13.802], [6.447, 5.735, 14.09], [3.301, 5.677, 16.43], [4.592, 5.148, 14.869], [5.043, 1.292, 18.489], [9.286, 7.558, 14.75], [2.403, 8.793, 15.319], [2.686, 5.125, 18.573]]}, "run_times": ["melt and quench of 2 cells with the learned potential PET-MAD, 64 runs (172 atoms): 1,989 to 6,439 s each on 4 vCPUs (AMD EPYC, Intel Xeon).", "r²SCAN relaxation, 128 runs (172 atoms): 423 to 2,079 s each on 16 vCPUs (AMD EPYC, Intel Xeon).", "HSE06 single point, 4 runs (172 atoms): 623 to 1,666 s each on 16 vCPUs (AMD EPYC, Intel Xeon)."]}